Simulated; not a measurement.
{"material": "amorphous Sn₃₁Zn₃₀Mg₂₄Ga₁₅ oxide", "nominal_atomic_percent": {"Ga": 6.29, "Mg": 10.06, "O": 58.07, "Sn": 13.0, "Zn": 12.58}, "how_its_cells_were_made": "The learned potential PET-MAD-S 1.6 cooled 6 melts of about 99 atoms (starting temperature 3100 to 3600 K) at 67 to 79 K/ps, with its pressure corrected to DFT's, to 45% of their starting temperature, and then to 300 K in a few ps. VASP, in r²SCAN+rVV10 without spin, then relaxed each glass's atoms and volume at 0 K. Springs kept the hot anions from pairing. So fast a quench leaves more disorder than a real glass has, and the composition may really crystallise or unmix.", "cell": "Number 1 of 6. One cell's values scatter about the glass's.", "atoms_in_the_cell": {"Ga": 6, "Mg": 10, "O": 58, "Sn": 13, "Zn": 13}, "structure": {"method": "A learned potential's quench, last relaxed in r²SCAN+rVV10 by our DFT code.", "cubic_cell_side_angstrom": 10.67, "positions_angstrom": {"Ga": [[4.4, 10.57, 4.98], [9.15, 3.07, 1.0], [5.52, 6.98, 7.76], [9.84, 6.63, 5.95], [5.68, 9.44, 1.76], [1.29, 2.93, 9.78]], "Mg": [[6.6, 4.81, 9.17], [2.7, 9.26, 7.41], [6.87, 1.56, 6.26], [2.02, 5.73, 4.13], [9.45, 5.07, 3.13], [7.11, 9.03, 5.64], [0.55, 7.83, 9.67], [1.17, 3.23, 2.97], [6.25, 1.43, 10.34], [4.09, 7.46, 5.24]], "O": [[9.75, 8.78, 8.54], [10.0, 9.63, 0.7], [8.48, 0.26, 5.72], [9.87, 2.99, 2.82], [7.02, 1.14, 8.45], [5.89, 10.54, 5.97], [9.55, 0.34, 2.93], [5.67, 3.3, 9.93], [6.64, 8.42, 7.63], [2.6, 2.97, 1.56], [0.08, 1.99, 5.59], [9.01, 8.3, 5.72], [4.12, 10.26, 8.45], [7.06, 6.67, 9.91], [0.74, 5.2, 2.77], [8.41, 3.93, 9.45], [6.02, 7.61, 4.61], [6.47, 5.5, 7.27], [0.95, 6.75, 5.49], [5.12, 4.67, 1.7], [9.17, 6.13, 7.6], [1.68, 1.24, 3.37], [4.72, 2.55, 3.38], [5.69, 3.17, 6.11], [3.3, 9.19, 5.47], [4.3, 8.88, 0.52], [2.36, 10.4, 1.33], [8.3, 2.96, 6.76], [4.67, 6.05, 9.27], [1.0, 9.89, 6.27], [3.44, 1.38, 5.56], [6.02, 7.4, 1.85], [4.08, 5.4, 4.81], [1.15, 6.2, 8.62], [9.81, 6.48, 10.44], [1.45, 7.39, 0.72], [8.99, 6.94, 2.47], [2.9, 3.98, 7.09], [0.09, 3.91, 0.17], [7.26, 9.66, 2.79], [7.25, 1.9, 1.46], [2.66, 4.23, 9.85], [2.0, 3.77, 4.67], [0.22, 3.41, 8.24], [10.06, 0.73, 8.13], [8.06, 4.45, 1.64], [4.56, 10.38, 3.09], [3.36, 7.16, 3.25], [6.7, 10.19, 0.27], [7.49, 2.54, 4.33], [4.37, 1.32, 0.46], [1.01, 8.81, 3.09], [3.73, 7.2, 7.19], [1.7, 1.21, 9.8], [9.01, 5.23, 5.05], [9.24, 1.53, 10.6], [6.61, 4.96, 3.89], [1.74, 9.3, 9.19]], "Sn": [[3.15, 10.42, 10.16], [4.1, 3.51, 0.37], [5.12, 6.15, 3.18], [6.53, 3.31, 2.68], [9.77, 9.87, 6.86], [7.29, 4.42, 5.79], [8.35, 0.0, 1.34], [3.42, 1.23, 2.35], [10.06, 5.1, 9.03], [8.79, 2.16, 8.53], [2.96, 5.56, 8.26], [3.9, 3.39, 5.3], [9.27, 1.68, 4.35]], "Zn": [[0.92, 5.6, 0.95], [1.39, 8.55, 4.88], [8.12, 6.28, 0.82], [0.11, 10.56, 9.76], [5.95, 10.23, 8.04], [7.56, 7.82, 3.31], [8.24, 7.62, 8.67], [1.6, 0.85, 5.3], [1.04, 3.45, 6.4], [5.35, 7.32, 10.64], [0.65, 10.55, 2.31], [2.66, 8.37, 1.89], [10.49, 7.94, 1.83]]}}, "density": {"method": "The volume that VASP's r²SCAN+rVV10 gave after the learned potential's quench.", "known_error": "It was 4% from the measured density (root mean square) in 45 oxide glasses and dense films.", "g_per_cm3": 5.44}, "thermal_conductivity": {"method": "Calculated by the harmonic theory of Allen and Feldman, in r²SCAN+rVV10 without spin, by our plane-wave PAW DFT code. That relaxed the cell's atoms again at its volume, to 0.003 eV/Å, and found its force constants by perturbation theory, at 500 eV and Γ. They were interpolated to 4×4×4 wavevectors, with the long-ranged forces of the Born charges. A mode's diffusivity sums its couplings to the others by the heat flux, and we gave that sum's delta function a Gaussian's standard deviation of 1.1 meV, which is four spacings of the lower half of the modes. The modes have Bose–Einstein statistics, and the structure is frozen at every temperature. Anharmonicity, the long free paths of sound waves, any electrons' heat and a film's interfaces are left out.", "known_error": "It usually reads low, and it failed its check on films. For about 55 bulk oxide glasses at room temperature, it gave a median 0.8 of the measured value, and 0.65 to 1.1 for eight in ten. About a quarter of those were measured as diffusivities, which we multiplied by our own heat capacities. For 19 oxide and nitride films the median was 0.8 too, but that range was 0.5 to 1.6, and it predicted the changes between one laboratory's films no better than assuming none. In–Zn and In–Ga–Zn oxides read 0.45 to 0.75, and no oxide of Hf or Zr could be checked. Other temperatures are nearly unchecked, and the cold values can be much lower still, as Si₃N₄'s was at 100 K.", "at_300_k_w_per_m_k": 0.828, "along_x_y_and_z_at_300_k_w_per_m_k": [0.877, 0.814, 0.793], "by_temperature_w_per_m_k": {"100 K": 0.43, "150 K": 0.589, "200 K": 0.699, "250 K": 0.775, "300 K": 0.828, "400 K": 0.892, "500 K": 0.927, "600 K": 0.947}}, "dielectric_response": {"method": "Perturbation theory in r²SCAN+rVV10 by our DFT code, on a shifted 2×2×2 mesh, with the ions' part from the harmonic modes at Γ. One soft mode can dominate that part in a cell.", "known_error": "These weren't themselves checked against measurements. In 356 oxide cells both constants were a median 2% above those of a method in VASP, whose static constant erred by about 25% against measured oxides. That one was 1.6 to 1.8 times too high for five of nine films with much La or Zr, and only 0.4 to 0.6 of the four highest measured constants, those of Nb₂O₅, SrTa₂O₆, LaLuO₃ and a bismuth borate.", "electronic_dielectric_constant": 3.84, "static_dielectric_constant": 12.6, "mean_born_charges_e": {"Ga": 2.89, "Mg": 2.07, "O": -2.01, "Sn": 3.92, "Zn": 2.13}}, "run_times": ["r²SCAN+rVV10 relaxation, perturbation theory with a field and Allen–Feldman sums in our DFT code (100 atoms): 570 s on 16 vCPUs (AMD EPYC)."]}